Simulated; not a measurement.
{"formula": "V2Co3Ru", "space_group": "Cmmm", "property": "altermagnetism and spin splitting", "method": {"name": "r²SCAN", "program": "dft", "known_error": "Its classing of a given order agreed with a second analysis for all 137 antiferromagnets in our tests, so it is as sure as the calculated order and structure."}, "notes": ["The remaining notes are on the crystal's structure and ground state.", "r²SCAN puts the magnetic metals Cr, Fe and Co too low in energy beside many of their compounds, so one that has been made can seem unstable, most of all where that element is among its competing phases.", "r²SCAN can give a metal moments that are too large, or that the real one lacks, and can choose the wrong order."], "values": {"is_altermagnet": false, "largest_spin_moment_within_a_sphere_μB": 1.38}, "structure": {"cell": {"a": 3.649, "b": 11.065, "c": 3.531}, "sites": [["V", "4i", 0, 0.3374, 0], ["Co", "2c", 0.5, 0, 0.5], ["Co", "4j", 0, 0.167, 0.5], ["Ru", "2a", 0, 0, 0]], "relaxed_in": "r²SCAN", "starting_structure": "a calculated one from the Alexandria database"}, "ground_state": {"method": "r²SCAN", "program": "dft", "energy_above_hull_meV_per_atom": 107, "magnetic_order": "antiferromagnetic"}, "notes_on_the_results": {"notes": ["In the calculated order, spins are opposed in all of the Co2–Co2 pairs at 2.59 Å and in all of the Co1–Co2 pairs at 2.60 Å. An element's sites are numbered as they come in the structure. The real crystal's pattern can be another.", "It isn't an altermagnet, since a translation takes one spin's atoms to the other's, which makes the two spins' bands the same at every k-point. None of the orders that were searched is one."]}}